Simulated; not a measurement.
{"formula": "V3As", "space_group": "Pm-3n", "property": "plasma frequency and Fermi velocity", "method": {"name": "r²SCAN", "program": "The DFT code and BoltzTraP2 26.3.1", "known_error": "In our tests on 28 metals, its plasma frequencies missed the measured ones by 13% in the median and were mostly too high, most of all in the magnets Fe and FeSn, at 1.7 and 2.6 times the measured."}, "notes": ["BoltzTraP2 interpolated the bands from 1240 irreducible k-points. The sums over the Fermi surface are at 300 K, without spin–orbit coupling. The plasma frequency is Drude's, unscreened. All electrons are taken to have one mean free path λ, which isn't calculated. Correlations that make electrons heavier are left out."], "structure": {"cell": {"a": 4.704}, "sites": [["V", "6c", 0.25, 0, 0.5], ["As", "2a", 0, 0, 0]], "relaxed_in": "r²SCAN", "starting_structure": "a calculated one from the Materials Project"}, "values": {"plasma_frequency_eV": 2.31, "rms_fermi_velocity_1e5_m_per_s": 2.55, "resistivity_times_mean_free_path_1e-16_ohm_m2": 24.5}, "ground_state": {"method": "r²SCAN", "program": "dft", "energy_above_hull_meV_per_atom": 0, "magnetic_order": "none"}, "run_times": {"this_property": ["r²SCAN single point with band energies, 3 runs (8 atoms, 500 k-points): from 5 s (bands at 40 k-points) to 9 s (bands at 204 k-points) on 4 vCPUs (AMD EPYC), summing to 20 s.", "r²SCAN single point with band energies, 6 runs (8 atoms, 500 k-points): from 7 s (bands at 320 k-points) to 30 s (bands at 1,240 k-points) on 16 vCPUs (AMD EPYC), summing to 71 s.", "BoltzTraP2, band interpolation and Boltzmann transport, 5 runs (8 atoms, 10 bands): from 3 s (85 irreducible k-points) to 31 s (1,240 irreducible k-points) on 4 vCPUs (AMD EPYC), summing to 48 s.", "Together these used 23 vCPU-minutes."]}}